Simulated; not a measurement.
{"formula": "Ta5P4", "space_group": "I4/m", "property": "plasma frequency and Fermi velocity", "method": {"name": "r²SCAN", "program": "The DFT code and BoltzTraP2 26.3.1", "known_error": "In our tests on 28 metals, its plasma frequencies missed the measured ones by 13% in the median and were mostly too high, most of all in the magnets Fe and FeSn, at 1.7 and 2.6 times the measured."}, "notes": ["BoltzTraP2 interpolated the bands from 180 irreducible k-points. The sums over the Fermi surface are at 300 K, without spin–orbit coupling. The plasma frequency is Drude's, unscreened. All electrons are taken to have one mean free path λ, which isn't calculated. Correlations that make electrons heavier are left out."], "values": {"plasma_frequency_eV": 2.43, "rms_fermi_velocity_1e5_m_per_s": 3.6, "resistivity_times_mean_free_path_1e-16_ohm_m2": 32.2, "lowest_plasma_frequency_eV": 2.0, "highest_plasma_frequency_eV": 3.12, "resistivity_times_mean_free_path_along_best_axis_1e-16_ohm_m2": 20.7, "resistivity_times_mean_free_path_along_worst_axis_1e-16_ohm_m2": 44.8}, "structure": {"cell": {"a": 9.647, "c": 3.38}, "sites": [["Ta", "2a", 0, 0, 0], ["Ta", "8h", 0.3015, 0.3703, 0], ["P", "8h", 0.0569, 0.2733, 0]], "relaxed_in": "r²SCAN", "starting_structure": "a calculated one from the Alexandria database"}, "ground_state": {"method": "r²SCAN", "program": "dft", "energy_above_hull_meV_per_atom": 160, "magnetic_order": "none"}, "notes_on_the_results": {"notes": ["The plasma frequency is 2.00 eV in the ab plane and 3.12 along c, with a root mean square of 2.43. On their own k-mesh, these sums have 0.30 states per eV and atom at the Fermi level.", "The resistivity times λ is 44.8 × 10⁻¹⁶ Ω m² in the ab plane and 20.7 along c, with a harmonic mean of 32.2."]}, "run_times": {"this_property": ["r²SCAN single point with band energies (9 atoms, 324 k-points, bands at 96 k-points): 29 s on 4 vCPUs (Intel Xeon).", "r²SCAN single point with band energies, 2 runs (9 atoms, 324 k-points): 11 s (bands at 180 k-points) and 11 s (bands at 320 k-points) on 16 vCPUs (Intel Xeon).", "BoltzTraP2, band interpolation and Boltzmann transport, 2 runs (9 atoms, 4 bands): 2 s (96 irreducible k-points) and 2 s (180 irreducible k-points) on 4 vCPUs (Intel Xeon).", "Together these used 8.1 vCPU-minutes."]}}